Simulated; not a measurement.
{"formula": "AgGaSeS", "space_group": "I2_12_12_1", "property": "spin–orbit splittings at the band edges", "method": {"name": "r²SCAN with spin–orbit coupling", "program": "dft", "known_error": "In our tests on 11 semiconductors with no atom heavier than tellurium, r²SCAN's split-off energies were typically 5% under the measured ones (in Carrier and Wei, arXiv:cond-mat/0403409), while its gaps are usually too narrow, and its spin splittings have had only one test against measurement (Sakano et al., arXiv:1205.3005)."}, "notes": ["The bands, and so the gap, were made self-consistent with spin–orbit coupling, with no atom moved.", "Coordinates of k are in the reciprocal axes of the conventional cell.", "The remaining notes are on the crystal's structure and ground state.", "r²SCAN puts Cu's and Ag's filled d levels too high, so such a compound's gap is typically 0.6 to 1.1 eV too narrow, and can close."], "structure": {"cell": {"a": 5.77, "b": 5.988, "c": 10.69}, "sites": [["Ag", "4c", 0, 0.25, 0.1057], ["Ga", "4c", 0, 0.25, 0.6228], ["Se", "4a", 0.2737, 0, 0.25], ["S", "4b", 0.25, 0.5466, 0]], "relaxed_in": "r²SCAN", "starting_structure": "a calculated one from the Open Quantum Materials Database"}, "values": {"r²SCAN_gap_without_the_coupling_eV": 1.25, "r²SCAN_gap_with_the_coupling_eV": 1.23, "valence_top_at": "near k = (0, 0.04, 0)", "conduction_bottom_at": "Γ", "valence_spin_splitting_meV": 23, "valence_spin_splitting_coefficient_α_eV_Å": 0.28, "conduction_spin_splitting_meV": 0, "conduction_spin_splitting_coefficient_α_eV_Å": 0.06}, "measured": ["Measured on AgGaSSe (alloy, I-42d): band gap 2.33 eV (nanostructure, UV-vis absorption edge extrapolation)."], "ground_state": {"method": "r²SCAN", "program": "dft", "energy_above_hull_meV_per_atom": 4, "magnetic_order": "none"}, "notes_on_the_results": {"notes": ["Without the coupling, neither edge is a threefold level that lies clear of the other bands, so no split-off energy is given.", "Spins at the valence edge: the band's two branches lie 23 meV apart. The edge lies 0.044 Å⁻¹ from Γ, where time reversal makes them meet, and 5.5 meV higher than the band there. Near Γ they part by 2αk, with a linear coefficient α of 0.28 eV Å along [0 1 0], 0.17 along [1 0 0], and next to nothing at right angles to both. The spins turn the opposite way to k as k goes round the point, in Dresselhaus's pattern. Their component along any one axis makes up at most 73% of their squared length, with each direction of k weighted by its splitting squared.", "Spins at the conduction edge: the band's two branches lie within 1 meV of each other. Near Γ they part by 2αk, with a linear coefficient α of 0.06 eV Å across [0 0 1] and next to nothing along it. The spins turn the opposite way to k as k goes round the point, in Dresselhaus's pattern. Their component along any one axis makes up at most 52% of their squared length, with each direction of k weighted by its splitting squared."]}, "run_times": {"this_property": ["r²SCAN+SOC single point with band energies (8 atoms, 72 k-points, with a search for the band edges): 82 s on 16 vCPUs (AMD EPYC)."]}}